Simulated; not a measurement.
{"formula": "AgGaS2", "space_group": "I-42d", "property": "the elastic constants, and the bulk, shear and Young's moduli", "method": {"name": "small strains, starting from the crystal as relaxed in RPBE", "program": "our DFT code", "run_in": "RPBE", "as_run": ["Our DFT code strained the relaxed crystal, in RPBE."], "in_general": "The cell is strained slightly along each independent direction, its atoms are relaxed, and the elastic constants are read from the stresses, in the ground state's own method and magnetic order. The moduli are Hill's means for a dense polycrystal at 0 K. They say how a perfect crystal gives at first, and nothing of when it yields or breaks. Our DFT code, VASP or ABINIT gives the forces and stresses, and our own scripts fit the constants to them. Outside our DFT code they also relax the atoms, and they correct VASP's stress for its cutoff."}, "notes": ["Our DFT code strained the relaxed crystal, in RPBE."], "structure": {"cell": {"a": 5.872, "c": 10.713}, "sites": [["Ag", "4a", 0, 0, 0], ["Ga", "4b", 0, 0, 0.5], ["S", "8d", 0.2899, 0.25, 0.125]], "relaxed_in": "RPBE", "starting_structure": "a measured one from the Crystallography Open Database"}, "values": {"bulk_modulus_in_GPa": 51, "shear_modulus_in_GPa": 21, "Young's_modulus_in_GPa": 55}, "notes_on_the_results": {"notes": ["Elastic constants in GPa (atoms relaxed under strains of about 1%, x along a and y in the plane of a and b): C₁₁ = 71.3, C₁₂ = 41.7, C₁₃ = 42.8, C₃₃ = 65.1, C₄₄ = 26.8, C₆₆ = 29.4.", "A polycrystal, by Hill's mean: bulk modulus 51.3 GPa, shear modulus 20.6 GPa, Young's modulus 54.5 GPa, Poisson's ratio 0.32."]}, "run_times": {"this_calculation": ["Our DFT code, RPBE relaxation in a fixed cell for the elastic constants, 2 runs (8 atoms, 288 k-points, 6 steps): 28 to 38 s each on 16 vCPUs (Intel Xeon).", "Our DFT code, RPBE relaxation in a fixed cell for the elastic constants, 3 runs (8 atoms, 288 k-points): from 33 s (2 steps) to 2.3 min (5 steps) on 4 vCPUs (Intel Xeon), summing to 4.0 min.", "Our DFT code, RPBE single point for the elastic constants (8 atoms, 288 k-points): 9 s on 4 vCPUs (Intel Xeon).", "Together these used 34 vCPU-minutes."]}}